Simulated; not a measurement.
{"formula": "Bi2CuPtO6", "space_group": "P2_1/c", "property": "lattice thermal conductivity", "of": {"temperature_K": 600}, "method": {"name": "the phonons' Boltzmann equation with three-phonon, four-phonon and isotope scattering but none by spins, and wave-like tunnelling between branches, on forces from r²SCAN", "program": "The DFT code, phono3py 4.13 and FourPhonon 1.3, with our own scripts for the force constants", "known_error": "In our test of r²SCAN near 300 K on 7 crystals with such strongly damped phonons, it was typically a factor of 1.4 from the measured value, and mostly too low. None of those was a metal or a magnet, or held hydrogen."}, "notes": ["The crystal is taken as perfectly ordered, and any mixing of its elements on one kind of site, as in a solid solution, would usually lower the conductivity, and greatly if their masses differ widely.", "The conductivity is a mean over directions, for the perfect lattice as it is at 0 K, whether or not that survives to this temperature.", "The strongest bonds set the cubic forces' share, which says little of a loosely held atom.", "The carriers' medians are weighted by the heat that each mode carries, and that of the free path needn't be the product of the other two. These medians follow whichever modes still carry the heat, so more scattering can raise them.", "Branches are counted from the lowest at each wavevector.", "The phonons' mesh has 405 wavevectors, and a listed mode's share of the heat is that of all its equivalent wavevectors together. The modes nearest Γ also stand for the longer waves that the mesh misses, so their shares, and those of the lowest frequencies, depend on the mesh.", "Tunnelling between branches is in the conductivity, and is left out of the shares of the heat and of the medians.", "The heat capacity and the diffusivity too are the vibrations' alone.", "Wavevectors q are in the reciprocal axes of the conventional cell.", "The vibrations are calculated without spin–orbit coupling, which can shift them with such heavy atoms.", "The remaining notes are on the crystal's structure and ground state.", "r²SCAN binds monovalent Cu in oxides too weakly against divalent Cu and the metal, by about 0.1 eV for each Cu atom in our test against measurement. So it makes Cu₂O unstable against CuO and Cu, though the real one is stable.", "r²SCAN can choose the wrong magnetic order, or give one to a crystal that really has none."], "caution": "Some of these results are doubtful; see the notes after them.", "values": {"conductivity_W_per_m_K": 2.8, "conductivity_by_axis_W_per_m_K": {"a": 3.7, "b": 2.8, "c": 2.5}, "principal_conductivities_W_per_m_K": [2.0, 2.8, 3.7], "isotopically_pure_conductivity_W_per_m_K": 2.8, "conductivity_in_100_nm_grains_W_per_m_K": 2.2, "conductivity_by_axis_within_one_100_nm_grain_W_per_m_K": {"a": 2.9, "b": 2.2, "c": 2.0}, "frequency_below_which_heat_is_carried_in_100_nm_grains_cm-1": {"50%": 49, "90%": 164}, "percent_of_heat_by_the_lowest_three_branches_in_100_nm_grains": 58, "lattice_thermal_diffusivity_mm2_per_s": 0.94, "isochoric_heat_capacity_MJ_per_m3_K": 2.99, "heat_carriers": {"median_free_path_nm": 21, "median_speed_km_per_s": 2.1, "median_lifetime_ps": 9.2, "percent_of_heat_capacity_that_carries_half_the_heat": 0.81}, "frequency_below_which_heat_is_carried_cm-1": {"50%": 42, "90%": 140}, "percent_of_heat_by_frequency_cm-1": {"0 to 25": 23, "25 to 50": 40, "50 to 75": 18, "75 to 100": 5, "100 to 125": 3, "125 to 150": 3, "150 to 175": 2, "175 to 200": 1, "200 to 225": 1, "over 225": 5}, "percent_of_heat_by_branch": {"1": 23, "2": 22, "3": 21, "4": 7, "5": 4, "6": 3, "7 to 60": 18}, "modes_that_carry_the_most_heat": [{"branch": 3, "at": "q = (0, 1/9, 0)", "equivalent_wavevectors": 2, "frequency_cm-1": 28, "speed_km_per_s": 3.9, "lifetime_ps": 28, "percent_of_heat": 2.6}, {"branch": 3, "at": "q = (1/9, 0, −1/5)", "equivalent_wavevectors": 2, "frequency_cm-1": 34, "speed_km_per_s": 4.3, "lifetime_ps": 21, "percent_of_heat": 2.4}, {"branch": 3, "at": "q = (0, 0, 1/5)", "equivalent_wavevectors": 2, "frequency_cm-1": 17, "speed_km_per_s": 2.3, "lifetime_ps": 71, "percent_of_heat": 2.3}, {"branch": 2, "at": "q = (1/9, 1/9, −1/5)", "equivalent_wavevectors": 4, "frequency_cm-1": 23, "speed_km_per_s": 2.1, "lifetime_ps": 42, "percent_of_heat": 2.0}, {"branch": 1, "at": "q = (0, 0, 1/5)", "equivalent_wavevectors": 2, "frequency_cm-1": 16, "speed_km_per_s": 2.6, "lifetime_ps": 47, "percent_of_heat": 2.0}, {"branch": 3, "at": "q = (1/9, 0, 0)", "equivalent_wavevectors": 2, "frequency_cm-1": 33, "speed_km_per_s": 4.2, "lifetime_ps": 17, "percent_of_heat": 1.9}, {"branch": 3, "at": "q = (0, 1/9, 1/5)", "equivalent_wavevectors": 4, "frequency_cm-1": 38, "speed_km_per_s": 3.7, "lifetime_ps": 13, "percent_of_heat": 1.9}, {"branch": 2, "at": "q = (1/9, 1/9, 0)", "equivalent_wavevectors": 4, "frequency_cm-1": 21, "speed_km_per_s": 2.1, "lifetime_ps": 39, "percent_of_heat": 1.8}], "heat_capacity_weighted_anharmonic_linewidth_percent_of_frequency": 5.0, "cubic_forces_at_classical_thermal_displacements_percent_of_harmonic": 22, "four_phonon_percent_of_heat_carrying_phonons_scattering": 9, "tunnelling_percent_of_conductivity": 18}, "structure": {"cell": {"a": 5.441, "b": 5.394, "c": 10.367, "beta": 120.7}, "sites": [["Bi", "4e", 0.2164, 0.0525, 0.7127], ["Cu", "2a", 0, 0, 0], ["Pt", "2d", 0.5, 0, 0.5], ["O", "4e", 0.1812, 0.6901, 0.0011], ["O", "4e", 0.1975, 0.0589, 0.2837], ["O", "4e", 0.347, 0.2175, 0.071]], "relaxed_in": "r²SCAN", "starting_structure": "a calculated one from the Alexandria database"}, "ground_state": {"method": "r²SCAN", "program": "dft", "energy_above_hull_meV_per_atom": 72, "magnetic_order": "antiferromagnetic"}, "notes_on_the_results": {"notes": ["The force constants were fitted to the forces in 36 randomly displaced supercells, without the long-range forces of Born charges, which couldn't be calculated.", "The direction of the lowest principal value lies 1° from the normal to a and b.", "The forces are those of the antiferromagnetic state that was calculated, at 0 K. Its spins then have less symmetry than the crystal, so the fit averages the force constants over their domains, and misses the harmonic forces by 2.1%. Heat that the spins carry is left out, and so is their scattering of phonons. That scattering would lower the lattice's part, above all where the spins are disordered. In our test at 300 K, MnF₂, MnO and MnTe, and NiO and Fe₂O₃ with a U, came out at 0.7 to 1.4 times their measured conductivities, but Cr₂O₃ at 3.4 times.", "The conductivity would be 8% higher without four-phonon scattering, and unchanged in the relaxation-time approximation.", "Our own correction for the longest sound waves, which phono3py's mesh samples poorly, gives 12% of the conductivity.", "The grains' walls are taken to scatter every phonon. The conductivity in grains includes 0.50 W/(m K) of tunnelling, which was calculated again with the walls' scattering added to the modes' widths. The values by axis within one grain include tunnelling.", "Tunnelling isn't calculated again for the mean values without four-phonon scattering and with one isotope of each element, but is held at 0.50 W/(m K).", "By the fitted force constants, the lowest optical mode at Γ is 66 cm⁻¹, moving the atoms mostly along b, with 93% of its kinetic energy on Bi; and the lowest mode of the waves that double the cell, at q = (0, 0, 1/2), is 40 cm⁻¹, with 56% of its kinetic energy on Bi, 23% on Pt and 14% on O. A mode can be low because its atoms are heavy, so these shares needn't show which atom is held most loosely.", "At 600 K its phonons are strongly damped. Heat then also shifts their frequencies, which is left out, and can change the value by a third or more.", "A separate calculation of its harmonic spectrum, by frozen waves, found no imaginary mode at its own wavevectors.", "The remaining notes are on the crystal's structure and ground state.", "The ground state's band edges weren't searched for again with spin–orbit coupling, so its gap with that may be too wide.", "Without a U, the gap in r²SCAN of a compound with moments on an open d shell can be several times too narrow."]}, "run_times": {"this_property": ["Drawing of randomly displaced supercells: 2 s on 4 vCPUs (AMD EPYC).", "r²SCAN single point, 40 runs (spin-polarised): from 36 s (120 atoms, 6 k-points) to 6.5 min (200 atoms, 3 k-points) on 16 vCPUs, summing to 84 min.", "PBEsol+U single point, 4 runs (40 atoms, spin-polarised): from 16 s (24 k-points) to 53 s (96 k-points) on 16 vCPUs (Intel Xeon), summing to 2.8 min.", "PBEsol+U search for the lowest filling of the orbitals (40 atoms, 9 k-points, spin-polarised, light settings): 74 s on 4 vCPUs (Intel Xeon).", "PBEsol+U relaxation (40 atoms, 36 k-points, spin-polarised, 8 steps): 97 s on 16 vCPUs (Intel Xeon).", "PBEsol+U single point with band energies, 2 runs (40 atoms, 90 k-points, spin-polarised): 1.9 min (bands at 37 k-points) and 2.6 min (bands at 155 k-points) on 16 vCPUs (Intel Xeon).", "phono3py and FourPhonon, phonon Boltzmann transport with three-phonon scattering and randomly sampled four-phonon processes, after a fit of force constants to given forces (20 atoms, 405 three-phonon q-points): 7.6 min on 16 vCPUs (AMD EPYC).", "Together these used 27 vCPU-hours."]}}